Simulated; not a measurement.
{"film": "Mo", "face": "Mo(110)", "precursor": "MoH2(EtCp)2", "co_reactants": ["(CH3)3CNH2"], "abbreviations": {"EtCpH": "1-ethylcyclopentadiene, C7H10", "EtCp": "ethylcyclopentadienyl, C7H9"}, "about": "A calculated cycle of thermal atomic layer deposition (ALD), in growth on one face of the film itself, so it says nothing of nucleation on another material. Its values are calculated, and use a measurement only where they say so. The precursor and the process may never have been tried, and volatility wasn't calculated. * marks an adsorbed species, (g) a gas and (s) a solid. Formulas show which atoms are joined, and no multiple bonds.", "caveat": "In rev-vdW-DF2's tests of this slab with Cl, CO and an adatom, a finer k-mesh than the energies' moved an energy of adsorption by up to 0.03 eV (1.5%), a wider cell (where the site was the same) by 0.02 eV (0.8%), and more held layers by 0.02 eV (0.9%), where the percentages are of those energies' mean size. ", "series": ["Thermal ALD on Mo(110) with (CH3)3CNH2, in which the metal's precursor changes", "Thermal ALD on Mo(110) from MoH2(EtCp)2, in which the co-reactant changes", "Thermal ALD from MoH2(EtCp)2 and (CH3)3CNH2, in which the film or its face changes"], "conditions": "MoH2(EtCp)2 at 10 Pa for 2 s, then (CH3)3CNH2 at 100 Pa for 10 s, each followed by 5 s in vacuum.", "method": {"slab": "The slab was cut from the crystal at rev-vdW-DF2's lattice (a = 3.149 Å), and is 6.7 Å thick, with its lowest 50% of atoms held.", "dft": "Plane-wave PAW DFT in our DFT code. Each adsorbed fragment and each step was calculated alone on a slab about 11 to 14 Å wide. Learned potentials proposed poses and paths, and rev-vdW-DF2 gave the structures and the adsorbates' harmonic vibrations. r²SCAN+rVV10, optB88-vdW and RPBE are single points on those. optB88-vdW is close kin to rev-vdW-DF2, so their agreement shows little. RPBE has no dispersion, and can leave a molecule unbound on those structures, which acts as a false barrier to its landing, so its kinetics means little for bulky precursors.", "network": "The steps were listed by rule: the loss of each ligand, the scissions of small fragments, chosen transfers of H and of ligands, and the ways to volatile products. A step outside that list may be faster. A metal complex or silane that any of our cycles doses is taken only in the pose in which it lands, even where a step makes it on the face. Some have a form that is lower by 0.2 to about 2 eV, so such a step can be far too slow. A larger ligand breaks down only by the one or two routes that a rough search with the learned potential PET-MAD found easiest, and takes H in one order. That choice matters: for one Ru precursor, adding other cycles' carbon fragments cut the growth 7 to 600 times, and the precursor's own deposition thousands of times.", "rates": "Harmonic transition-state theory, on the adsorbates' own modes less a saddle's lowest, with those under 50 cm⁻¹ raised to that, and ideal gases with their full entropy. There's no tunnelling, and equivalent paths count once. Diffusion and a molecule's landing in its adsorbed state are assumed to have no barrier. An atom joins or leaves a solid, with no barrier, as a bare adatom. On a flat face a lone one usually lies well above the solid, so the last ligand may leave more easily at a real step or island. A metal atom can also do so with one of the face's O, as at a kink, and in a further run with one halogen. Either can give etching, which may or may not be real. Where DFT's layers of a compound film's own elements, or of Al or Zn, gather into islands, atoms also pass straight between those and the solids, which can speed etching as well as growth, though a step's values are a lone adatom's. Other atoms first have to leave theirs.", "simulation": "Our own mean-field rate equations, with 15 sites a nm² and nothing fitted to measurements, ran from the clean face for up to 100 cycles. Residues can go on building up for thousands, so even a growth that isn't marked as still changing may later fall, or stop. By-products never return, one with a metal, Si or B but no C or H leaves no faster than its vapour pressure in that functional allows (where it isn't also a reactant, and the calculated solids and 100 Pa of O2 can make it up; RPBE's is often many powers of ten above the others', and can give false etching), and the face keeps its structure. In a cycle, residues stay on top and block the face, and a solid that their chemical potentials favour is only noted. The precursor was also run by itself, on the steps that all its cycles on this face share, and once more with its metal's carbides, nitrides, oxides and phosphides free to grow and one atomic layer of the film within reach. Any carbon of its own can also become graphite, with no barrier, in a third such run, and in no other. In those three its own O, and its N except on a nitride, are crowded as its other fragments are. No other solid has a surface of its own, so the model can miss the growth of an oxide that ends a real window. The cycles ended sooner only where they repeated exactly, or were very slow to integrate. Any others are marked as still changing if their deposit varied by over 5% plus 0.005 atoms a nm² in the last 30, unless they swing. A swing's mean can depend on the time steps. Bare foreign adatoms that are under 1e-20 a site name no solid, unless the face also holds islands of them, or bare carbon chains.", "crowding": "A fragment's binding weakens as in DFT's layers of it, or of one with the same two or more atoms other than H, and steeply beyond the densest, which a small cell can make too sharp for a large ligand. Any other, and NH3, is raised by the layer's spreading pressure times its van der Waals footprint, and if it's volatile by at most its binding. Any attraction in DFT's layers is left out, unless single atoms gather into islands. A gas with a calculated vapour pressure counts as volatile above 1e-4 Pa, a sharp switch that can itself start or stop the growth. Only this cycle's own layers lend their curves, so another cycle on this face may crowd the same fragment differently. A molecule that may lie on top of the layer takes almost no room, so one that evaporates slowly can pile up past a layer. A metal complex's saddle is raised as its reactants are, and any other by the mean of its two sides. There are no hydrogen bonds between unlike species, so NH3 and H2O are hindered too much. In 5678 of our rev-vdW-DF2 calculations of a fragment or a saddle in a layer of another, made after this rule was chosen, the mean rise was 0.52 eV, and 0.80 eV by this rule, whose mean error was 0.50 eV (77% of the rises' mean size). 40% of those layers were of O, CO, Cl or F, and 75% on pure metals. A full layer can jam, since a step's products need their whole size in it, which can give a false lack of growth. Growth can be very sensitive to those sizes: making one residue 7% smaller cut one cycle's a hundredfold, and giving fragments that differ only in H their own sizes, in place of one, moved some onsets by over 200 K, in several functionals alike. The model also assumes that H crowds only H, that bare metal atoms crowd only each other, that a co-reactant's own O, N, halogen, Si, B, Al or Zn species crowd only each other (but for O beside a halide or oxide precursor), and that all the rest crowd each other. In DFT's layers those groups do crowd each other. The assumption stands in for a real layer's defects and for reactions on top of it, so the groups' amounts can add up to more than a real face holds. One further run has a single group. Where a layer was calculated in two cells, and its lone fragment binds more strongly in the wider one than in the narrower, that gain counts as part of the crowding here, also for the fragments that take its curve, and so isn't in the printed steps."}, "checks_against_measurements": ["This model missed our pass mark against published processes (70% of each outcome right, and temperatures within 50 K, better than guessing their median and 75% in order). So did an earlier version, whose cases guided its changes. It ran at its own doses, on flat faces, and is fitted to no case, but wasn't built blind to any. Growth counted, self-limited or not, at any temperature that the paper tried, unless one foreign solid stayed favoured. The figures are rev-vdW-DF2's. Its new cases are too few for a pass. Of 6 processes that grew the metal, it grew it in 3, but all of those are just old cases with one more dose. In 6 that grew an oxide or a nitride, it grew no metal, but nothing else either. For 7 precursors, its temperatures of decomposition were a mean 219 K from the published ones (42% of the absolute temperature; +162 K with its sign), or 120 K (23%; +40 K) if their carbon can become graphite, against 85 K for guessing their median. Many of the published ones are only upper bounds, and one is disputed. On the old cases, which are no test of the changes, it grew the metal in 19 of the 24 that did (RPBE in 4, and rev-vdW-DF2 in 2 if every adsorbate crowds every other), and wrongly in 3 of the 11 that didn't. It was off by 78 K (16%; +58 K) in 18 lowest reported temperatures of growth, against 47 K for guessing, and by 267 K (50%; +255 K) in 8 of decomposition, or 126 K (24%; +37 K) with graphite, against 86 K. Temperatures outside 50 to 650 °C count as those ends, and without graphite 9 of the 15 precursors didn't decompose below 650 °C. Most of the processes that grew the metal burn the ligands of Ru, Rh or Ir, and none confirms the model's growth from a chloride, or of a silicide or an aluminide.", "Against the tabulated enthalpies of 26 whole reactions of 12 precursors (halides, carbonyls and RuO₄), for each molecule of precursor, the mean absolute error was 1.57 eV (47% of the mean size) in rev-vdW-DF2, 1.59 (47%) in r²SCAN+rVV10, 1.94 (57%) in optB88-vdW and 1.76 (52%) in RPBE. Every one was too far uphill in every method, so the methods' spread doesn't show this error. VASP repeated three of them in all but RPBE, and was a further 0.05 to 0.36 eV uphill (2% to 13% of the error). In rev-vdW-DF2, 93 differences between them of over 0.3 eV (5.1 on average) were 15% off, and 95% had the right sign. So rev-vdW-DF2 missed our pass mark (0.5 eV and 15%). For 3 that burn two precursors' ligands, the mean absolute error was 5.53 eV (8.9% of the mean size) in rev-vdW-DF2, 4.46 (7.1%) in r²SCAN+rVV10, 5.67 (9.1%) in optB88-vdW and 4.88 (7.8%) in RPBE. So rev-vdW-DF2 missed our pass mark (the same).", "Against 15 barriers of small molecules on Ru, Rh, Ir and NiAl, derived from measurements (three are those of functionals that match molecular beams, one of them RPBE), the mean absolute error was 0.41 eV (46% of the mean size) in rev-vdW-DF2, 0.50 (55%) in r²SCAN+rVV10, 0.35 (39%) in optB88-vdW and 0.16 (18%) in RPBE. On average rev-vdW-DF2 put the 7 from the gas 0.56 eV (77%) too low, the 5 splittings on the surface 0.29 eV (31%) too low and the 3 recombinations 0.28 eV (22%) too high. In rev-vdW-DF2, 29 differences between them of over 0.2 eV (0.87 on average) were 58% off, and 86% had the right sign. So rev-vdW-DF2 missed our pass mark (0.2 eV and 25%, with differences under 50% off and 85% right in sign). RPBE met it. Trends between faces are barely tested. No measured case had a halogen, a precursor or a large ligand, or was on Mo or a silicide.", "Against 9 binding energies of H, O and small molecules on Ru, Rh and Ir, derived from measurements, the mean absolute error was 0.33 eV (29% of the mean size) in rev-vdW-DF2, 0.49 (43%) in r²SCAN+rVV10, 0.33 (29%) in optB88-vdW and 0.29 (25%) in RPBE. In rev-vdW-DF2, all of them were too strong. RPBE's error is mostly that of NH₃ and two alkanes, which it binds too weakly or not at all. In rev-vdW-DF2, 7 differences between them of over 0.2 eV (0.61 on average) were 25% off, and 100% had the right sign. So rev-vdW-DF2 missed our pass mark (0.2 eV and 25%, with differences under 50% off and 85% right in sign). Trends between faces are barely tested. No measured case had a halogen, a precursor or a large ligand, or was on Mo or a compound."], "this_network": {"fragments": 107, "steps": {"with a saddle": 155, "with no saddle on their lowest proposed path": 1, "with an estimated top": 6, "dropped, since a fragment of theirs falls apart by itself": 1}, "layers": 12}, "how_steps_are_given": "Each functional's list is the reaction energy and the barrier (electronic, in eV), and log10 of the rate constant per second at 200, 300 and 400 °C. All are for the bare face, and count from reactants that lie apart, so crowding changes them. A rate is the constant times each reactant's coverage, and a landing's is for one site at its dose's pressure. The bonds and the prefactor are rev-vdW-DF2's, and the prefactor goes with the electronic barrier at 300 °C. The lists of fastest steps rank only scissions, chosen transfers and desorption, and not additions or most other reverse steps, which may be faster.", "cycle": {"simulation": "rev-vdW-DF2's at 400 °C", "outcome": "no growth of Mo, with solid C favoured", "route": "A closed route for one unit of film, which doesn't run at any useful rate. It's pieced together from the commonest steps in any of that simulation's cycles, with a preference for taking up a co-reactant and for ordinary by-products.", "net": {"reaction": "MoH2(EtCp)2(g) + 2 (CH3)3CNH2(g) → Mo(s) + 2 CH3CN(g) + 9 C2H4(g)", "electronic energy, and free energy at 200, 300 and 400 °C with each gas at 1 bar, in eV": {"rev-vdW-DF2": [8.83, 1.67, 0.31, -1.02], "r²SCAN+rVV10": [9.66, 2.49, 1.14, -0.19], "optB88-vdW": [8.29, 1.13, -0.22, -1.55], "RPBE": [6.02, -1.15, -2.5, -3.83]}, "agreement": "The functionals disagree on the sign at 300 °C, where they differ by up to 3.64 eV, or 349% of its mean size.", "by_other_methods": {"about": "Enthalpy at 298 K, partly from measurement. The gases and the solid's free atoms are in each method, in Gaussians, with rev-vdW-DF2's vibrations. The atoms condense by their elements' measured enthalpies of sublimation (CRC Handbook, 2000), and a compound forms from its elements in rev-vdW-DF2. It has no spin–orbit coupling, whose lowering of a heavy atom would put deposition further downhill. No rate or simulation uses it. Against the tabulated enthalpies of 12 reductions of gaseous halides and oxides by H₂, the mean absolute error was 0.46 eV (20% of the mean size) in ωB97M-V, 0.55 (23%) in ωB97M(2) and 0.35 (15%) in CCSD(T). So ωB97M-V missed our pass mark (0.5 eV and 15%). On the 26 reactions by which the slabs' methods were checked, the mean absolute error was 0.72 eV (21% of the mean size) in ωB97M-V, 0.85 (25%) in ωB97M(2) and 0.32 (9.4%) in CCSD(T). On the 3 that burn ligands, the mean absolute error was 1.68 eV (2.7% of the mean size) in ωB97M-V, 1.68 (2.7%) in ωB97M(2) and 0.32 (2.1%) in CCSD(T) (on the 1 that gave a value). No scored case had Rh or Ir.", "enthalpy_at_25_°C_eV": {"CCSD(T)": 7.33, "ωB97M-V": 7.38, "ωB97M(2)": 8.06}}}, "doses": [{"dose": "MoH2(EtCp)2", "sum": "MoH2(EtCp)2(g) + 2 C2* + 16 H* → Mo(s) + 9 C2H4(g)", "steps": [{"step": "MoH2(EtCp)2(g) → MoH2(EtCp)2*", "rev-vdW-DF2": [-4.77, 0.0, 3.7, 3.6, 3.6], "r²SCAN+rVV10": [-5.22, 0.0, 3.7, 3.6, 3.6], "optB88-vdW": [-4.59, 0.0, 3.7, 3.6, 3.6], "RPBE": [-2.17, 0.0, 3.7, 3.6, 3.6]}, {"step": "MoH2(EtCp)2* → MoH(EtCp)2* + H*, with no saddle by assumption", "note": "Many starts of MoH2(EtCp)2* fell apart as they relaxed on the learned potential PET-MAD, so the simulation lets it split and rejoin with no saddle, beside any path that has one. DFT didn't test that.", "reaction_energy_eV": {"rev-vdW-DF2": -0.23, "r²SCAN+rVV10": -0.28, "optB88-vdW": -0.23, "RPBE": 0.01}}, {"step": "MoH(EtCp)2* → Mo(EtCp)2* + H*", "rev-vdW-DF2": [-0.23, 0.12, 12.3, 12.5, 12.7], "r²SCAN+rVV10": [-0.26, 0.16, 11.9, 12.2, 12.3], "optB88-vdW": [-0.21, 0.11, 12.5, 12.6, 12.7], "RPBE": [-0.17, 0.04, 13.0, 13.1, 13.1], "bonds_at_the_saddle": "Mo–H 2.50 Å", "log10_prefactor": 13.6}, {"step": "Mo(EtCp)2* → Mo(cyclo[C(CHCH3)CHCHCHCH])(EtCp)* + H*", "rev-vdW-DF2": [-0.56, 0.54, 8.2, 9.1, 9.7], "r²SCAN+rVV10": [-0.62, 0.57, 8.0, 8.8, 9.5], "optB88-vdW": [-0.51, 0.59, 7.7, 8.6, 9.3], "RPBE": [-0.56, 0.56, 8.0, 8.9, 9.5], "bonds_at_the_saddle": "C–H 1.57 Å", "log10_prefactor": 13.8}, {"step": "Mo(cyclo[C(CHCH3)CHCHCHCH])(EtCp)* → Mo(EtCp)* + cyclo[C(CHCH3)CHCHCHCH]*", "rev-vdW-DF2": [-0.08, 0.56, 7.5, 8.5, 9.3], "r²SCAN+rVV10": [-0.16, 0.6, 7.1, 8.2, 9.0], "optB88-vdW": [0.02, 0.51, 8.0, 9.0, 9.6], "RPBE": [0.46, 0.49, 8.3, 9.2, 9.8], "bonds_at_the_saddle": "Mo–C 3.19 Å", "log10_prefactor": 13.5}, {"step": "Mo(EtCp)* → Mo(cyclo[C(CHCH3)CHCHCHCH])* + H*", "rev-vdW-DF2": [-0.63, 0.27, 11.0, 11.3, 11.5], "r²SCAN+rVV10": [-0.76, 0.28, 10.9, 11.2, 11.5], "optB88-vdW": [-0.54, 0.33, 10.3, 10.7, 11.1], "RPBE": [-0.39, 0.36, 10.0, 10.5, 10.8], "bonds_at_the_saddle": "C–H 1.48 Å", "log10_prefactor": 13.7}, {"step": "Mo(cyclo[C(CHCH3)CHCHCHCH])* → Mo* + cyclo[C(CHCH3)CHCHCHCH]*", "rev-vdW-DF2": [-0.04, 0.18, 11.1, 11.5, 11.7], "r²SCAN+rVV10": [-0.01, 0.22, 10.6, 11.0, 11.4], "optB88-vdW": [-0.12, 0.12, 11.7, 12.0, 12.2], "RPBE": [-0.2, 0.11, 11.9, 12.1, 12.2], "bonds_at_the_saddle": "Mo–C 3.06 Å", "log10_prefactor": 13.0}, {"step": "cyclo[C(CHCH3)CHCHCHCH]* → cyclo[C(CHCH2)CHCHCHCH]* + H*", "times": "2", "rev-vdW-DF2": [-0.79, 0.33, 10.6, 11.0, 11.3], "r²SCAN+rVV10": [-0.88, 0.3, 10.9, 11.2, 11.5], "optB88-vdW": [-0.74, 0.41, 9.8, 10.3, 10.7], "RPBE": [-0.67, 0.39, 10.0, 10.5, 10.9], "bonds_at_the_saddle": "C–H 1.51 Å", "log10_prefactor": 13.9}, {"step": "cyclo[C(CHCH2)CHCHCHCH]* → cyclo[C(CHCH)CHCHCHCH]* + H*", "times": "2", "rev-vdW-DF2": [-0.38, 0.72, 6.7, 7.8, 8.6], "r²SCAN+rVV10": [-0.45, 0.72, 6.7, 7.8, 8.6], "optB88-vdW": [-0.33, 0.79, 5.9, 7.1, 8.0], "RPBE": [-0.32, 0.76, 6.2, 7.4, 8.2], "bonds_at_the_saddle": "C–H 1.45 Å", "log10_prefactor": 14.1}, {"step": "cyclo[C(CHCH)CHCHCHCH]* → cyclo[C(CHC)CHCHCHCH]* + H*", "times": "2", "rev-vdW-DF2": [-0.25, 0.64, 7.3, 8.4, 9.1], "r²SCAN+rVV10": [-0.31, 0.71, 6.6, 7.8, 8.6], "optB88-vdW": [-0.25, 0.63, 7.5, 8.5, 9.2], "RPBE": [-0.24, 0.62, 7.5, 8.6, 9.3], "bonds_at_the_saddle": "C–H 1.72 Å", "log10_prefactor": 14.0}, {"step": "cyclo[C(CHC)CHCHCHCH]* → cyclo[C(CC)CHCHCHCH]* + H*", "times": "2", "rev-vdW-DF2": [-0.19, 0.79, 6.1, 7.4, 8.3], "r²SCAN+rVV10": [-0.27, 0.79, 6.1, 7.3, 8.2], "optB88-vdW": [-0.15, 0.85, 5.4, 6.8, 7.8], "RPBE": [-0.15, 0.84, 5.6, 6.9, 7.9], "bonds_at_the_saddle": "C–H 1.52 Å", "log10_prefactor": 14.3}, {"step": "cyclo[C(CC)CHCHCHCH]* → CHCHCHCHCCC*", "times": "2", "rev-vdW-DF2": [-0.13, 0.93, 4.0, 5.6, 6.8], "r²SCAN+rVV10": [-0.21, 0.94, 3.9, 5.6, 6.7], "optB88-vdW": [-0.09, 0.98, 3.5, 5.3, 6.5], "RPBE": [-0.11, 0.97, 3.6, 5.3, 6.5], "bonds_at_the_saddle": "C–C 2.00 Å", "log10_prefactor": 13.8}, {"step": "CHCHCHCHCCC* → CCHCHCHCCC* + H*", "times": "2", "rev-vdW-DF2": [-0.43, 0.42, 9.8, 10.4, 10.9], "r²SCAN+rVV10": [-0.51, 0.44, 9.7, 10.3, 10.8], "optB88-vdW": [-0.43, 0.45, 9.5, 10.2, 10.7], "RPBE": [-0.44, 0.44, 9.6, 10.3, 10.8], "bonds_at_the_saddle": "C–H 1.55 Å", "log10_prefactor": 14.1}, {"step": "CCHCHCHCCC* → CCCHCHCCC* + H*", "times": "2", "rev-vdW-DF2": [-0.52, 0.51, 8.5, 9.3, 9.8], "r²SCAN+rVV10": [-0.63, 0.48, 8.8, 9.5, 10.0], "optB88-vdW": [-0.48, 0.57, 7.9, 8.8, 9.4], "RPBE": [-0.45, 0.61, 7.4, 8.4, 9.1], "bonds_at_the_saddle": "C–H 1.51 Å", "log10_prefactor": 13.8}, {"step": "CCCHCHCCC* → CCHCHCC* + C2*", "times": "2", "rev-vdW-DF2": [-0.55, 1.05, 2.3, 4.2, 5.5], "r²SCAN+rVV10": [-0.58, 1.12, 1.5, 3.5, 5.0], "optB88-vdW": [-0.6, 1.03, 2.5, 4.3, 5.7], "RPBE": [-0.58, 1.09, 1.8, 3.8, 5.2], "bonds_at_the_saddle": "C–C 2.22 Å", "log10_prefactor": 13.4}, {"step": "CCHCHCC* → CHCC* + CHC*", "times": "2", "rev-vdW-DF2": [-0.28, 1.07, 2.7, 4.6, 5.9], "r²SCAN+rVV10": [-0.41, 1.03, 3.1, 4.9, 6.1], "optB88-vdW": [-0.2, 1.16, 1.7, 3.7, 5.1], "RPBE": [-0.21, 1.17, 1.6, 3.6, 5.1], "bonds_at_the_saddle": "C–C 1.90 Å", "log10_prefactor": 13.9}, {"step": "CHCC* → C2* + CH*", "times": "2", "rev-vdW-DF2": [-0.85, 0.48, 8.3, 9.1, 9.8], "r²SCAN+rVV10": [-0.97, 0.49, 8.2, 9.1, 9.7], "optB88-vdW": [-0.89, 0.47, 8.4, 9.2, 9.8], "RPBE": [-0.89, 0.48, 8.3, 9.2, 9.8], "bonds_at_the_saddle": "C–C 1.95 Å", "log10_prefactor": 13.4}, {"step": "C2* + H* → CHC*", "times": "6", "rev-vdW-DF2": [0.15, 1.15, 1.3, 3.4, 4.9], "r²SCAN+rVV10": [0.21, 1.24, 0.4, 2.6, 4.2], "optB88-vdW": [0.14, 1.19, 0.9, 3.0, 4.6], "RPBE": [0.1, 1.15, 1.3, 3.4, 4.9], "bonds_at_the_saddle": "C–H 1.39 Å", "log10_prefactor": 13.5}, {"step": "CHC* + H* → C2H2*", "times": "8", "rev-vdW-DF2": [0.03, 1.1, 2.0, 4.1, 5.5], "r²SCAN+rVV10": [0.08, 1.2, 1.0, 3.2, 4.8], "optB88-vdW": [0.01, 1.11, 1.9, 4.0, 5.4], "RPBE": [-0.01, 1.1, 2.0, 4.1, 5.5], "bonds_at_the_saddle": "C–H 1.69 Å", "log10_prefactor": 13.8}, {"step": "C2H2* + H* → CH2CH*", "times": "8", "rev-vdW-DF2": [1.13, 1.17, -0.2, 2.1, 3.7], "r²SCAN+rVV10": [1.24, 1.27, -1.2, 1.3, 3.0], "optB88-vdW": [1.1, 1.16, -0.1, 2.2, 3.8], "RPBE": [1.1, 1.15, 0.1, 2.3, 3.9], "bonds_at_the_saddle": "C–H 1.18 Å", "log10_prefactor": 12.4}, {"step": "CH2CH* + H* → C2H4*", "times": "8", "rev-vdW-DF2": [0.47, 0.91, 3.4, 5.1, 6.3], "r²SCAN+rVV10": [0.52, 0.99, 2.6, 4.4, 5.8], "optB88-vdW": [0.44, 0.92, 3.3, 5.1, 6.3], "RPBE": [0.41, 0.89, 3.6, 5.3, 6.5], "bonds_at_the_saddle": "C–H 1.61 Å", "log10_prefactor": 13.1}, {"step": "CH* + H* → CH2*", "times": "2", "rev-vdW-DF2": [0.77, 0.94, 3.1, 4.8, 6.1], "r²SCAN+rVV10": [0.85, 1.01, 2.4, 4.3, 5.6], "optB88-vdW": [0.77, 0.97, 2.8, 4.6, 5.9], "RPBE": [0.75, 0.93, 3.2, 4.9, 6.2], "bonds_at_the_saddle": "C–H 1.51 Å", "log10_prefactor": 13.1}, {"step": "2 CH2* → C2H4*", "rev-vdW-DF2": [0.08, 0.96, 0.5, 2.4, 3.7], "r²SCAN+rVV10": [0.2, 1.12, -1.2, 1.0, 2.5], "optB88-vdW": [0.05, 0.94, 0.7, 2.6, 3.8], "RPBE": [0.06, 0.99, 0.2, 2.1, 3.5], "bonds_at_the_saddle": "C–C 2.14 Å", "log10_prefactor": 10.8}, {"step": "C2H4* → C2H4(g)", "times": "9", "rev-vdW-DF2": [1.79, 1.79, -2.3, 1.1, 3.4], "r²SCAN+rVV10": [2.04, 2.04, -4.9, -1.0, 1.6], "optB88-vdW": [1.66, 1.66, -0.9, 2.2, 4.4], "RPBE": [0.95, 0.95, 6.7, 8.5, 9.7], "log10_prefactor": 16.9}, {"step": "Mo* → Mo(s)", "reaction_energy_eV": {"rev-vdW-DF2": -1.12, "r²SCAN+rVV10": -1.18, "optB88-vdW": -1.03, "RPBE": -0.99}}]}, {"dose": "(CH3)3CNH2", "sum": "2 (CH3)3CNH2(g) → 2 CH3CN(g) + 2 C2* + 16 H*", "steps": [{"step": "(CH3)3CNH2(g) → (CH3)3CNH2*", "times": "2", "rev-vdW-DF2": [-1.34, 0.0, 5.0, 4.9, 4.9], "r²SCAN+rVV10": [-1.49, 0.0, 5.0, 4.9, 4.9], "optB88-vdW": [-1.4, 0.0, 5.0, 4.9, 4.9], "RPBE": [-0.36, 0.0, 4.2, 3.8, 3.5]}, {"step": "(CH3)3CNH2* → (CH3)3CNH* + H*", "times": "2", "rev-vdW-DF2": [-0.88, 0.67, 7.3, 8.3, 8.9], "r²SCAN+rVV10": [-0.97, 0.68, 7.2, 8.2, 8.9], "optB88-vdW": [-0.83, 0.75, 6.5, 7.6, 8.4], "RPBE": [-0.57, 0.92, 4.7, 6.1, 7.1], "bonds_at_the_saddle": "N–H 1.34 Å", "log10_prefactor": 14.2}, {"step": "(CH3)3CNH* → (CH3)3CN* + H*", "times": "2", "rev-vdW-DF2": [-1.12, 0.32, 11.5, 11.9, 12.1], "r²SCAN+rVV10": [-1.22, 0.32, 11.5, 11.9, 12.1], "optB88-vdW": [-1.13, 0.36, 11.1, 11.5, 11.8], "RPBE": [-1.04, 0.35, 11.2, 11.6, 11.9], "bonds_at_the_saddle": "N–H 1.27 Å", "log10_prefactor": 14.6}, {"step": "(CH3)3CN* → CH3C(CH2)(CH3)N* + H*", "times": "2", "rev-vdW-DF2": [-0.26, 0.86, 5.0, 6.4, 7.3], "r²SCAN+rVV10": [-0.32, 0.9, 4.6, 6.0, 7.0], "optB88-vdW": [-0.15, 0.95, 4.1, 5.6, 6.7], "RPBE": [-0.01, 1.01, 3.5, 5.1, 6.2], "bonds_at_the_saddle": "C–H 1.56 Å", "log10_prefactor": 14.0}, {"step": "CH3C(CH2)(CH3)N* → CH3C(CH3)N* + CH2*", "times": "2", "rev-vdW-DF2": [-0.21, 0.54, 8.3, 9.2, 9.9], "r²SCAN+rVV10": [-0.28, 0.55, 8.2, 9.1, 9.8], "optB88-vdW": [-0.18, 0.57, 8.0, 9.0, 9.7], "RPBE": [-0.23, 0.59, 7.7, 8.7, 9.5], "bonds_at_the_saddle": "C–C 2.11 Å", "log10_prefactor": 14.0}, {"step": "CH3C(CH3)N* → CH3C(CH2)N* + H*", "times": "2", "rev-vdW-DF2": [-0.66, 0.54, 8.2, 8.9, 9.5], "r²SCAN+rVV10": [-0.76, 0.51, 8.5, 9.2, 9.7], "optB88-vdW": [-0.56, 0.62, 7.3, 8.2, 8.9], "RPBE": [-0.49, 0.67, 6.8, 7.8, 8.5], "bonds_at_the_saddle": "C–H 1.44 Å", "log10_prefactor": 13.7}, {"step": "CH3C(CH2)N* → CH3C(CH)N* + H*", "times": "2", "rev-vdW-DF2": [-0.41, 0.45, 9.5, 10.1, 10.6], "r²SCAN+rVV10": [-0.47, 0.46, 9.3, 10.0, 10.5], "optB88-vdW": [-0.41, 0.48, 9.1, 9.8, 10.4], "RPBE": [-0.39, 0.47, 9.3, 10.0, 10.5], "bonds_at_the_saddle": "C–H 1.56 Å", "log10_prefactor": 14.1}, {"step": "CH3C(CH)N* → CH3CN* + CH*", "times": "2", "rev-vdW-DF2": [-0.65, 0.61, 7.2, 8.3, 9.0], "r²SCAN+rVV10": [-0.81, 0.57, 7.7, 8.7, 9.4], "optB88-vdW": [-0.59, 0.69, 6.4, 7.6, 8.5], "RPBE": [-0.64, 0.69, 6.4, 7.5, 8.4], "bonds_at_the_saddle": "C–C 1.95 Å", "log10_prefactor": 13.7}, {"step": "CH3CN* → CH3CN(g)", "times": "2", "rev-vdW-DF2": [3.22, 3.22, -16.6, -10.7, -6.6], "r²SCAN+rVV10": [3.49, 3.49, -19.5, -13.1, -8.6], "optB88-vdW": [3.1, 3.1, -15.4, -9.7, -5.7], "RPBE": [2.25, 2.25, -6.2, -2.1, 0.7], "log10_prefactor": 17.6}, {"step": "CH2* → CH* + H*", "times": "2", "rev-vdW-DF2": [-0.77, 0.17, 11.3, 11.5, 11.6], "r²SCAN+rVV10": [-0.85, 0.16, 11.4, 11.5, 11.7], "optB88-vdW": [-0.77, 0.2, 11.0, 11.2, 11.4], "RPBE": [-0.75, 0.18, 11.2, 11.4, 11.5], "bonds_at_the_saddle": "C–H 1.51 Å", "log10_prefactor": 13.0}, {"step": "CH* → C* + H*", "times": "4", "rev-vdW-DF2": [-0.01, 1.11, 2.3, 4.2, 5.5], "r²SCAN+rVV10": [-0.03, 1.18, 1.5, 3.5, 4.9], "optB88-vdW": [0.04, 1.17, 1.6, 3.6, 5.0], "RPBE": [0.16, 1.24, 0.9, 3.0, 4.5], "bonds_at_the_saddle": "C–H 1.53 Å", "log10_prefactor": 13.9}, {"step": "2 C* → C2*", "times": "2", "rev-vdW-DF2": [-0.13, 1.65, -4.3, -1.3, 0.9], "r²SCAN+rVV10": [-0.1, 1.72, -5.0, -1.9, 0.4], "optB88-vdW": [-0.21, 1.57, -3.5, -0.6, 1.4], "RPBE": [-0.35, 1.39, -1.5, 1.1, 2.8], "bonds_at_the_saddle": "C–C 2.06 Å", "log10_prefactor": 13.2}]}]}, "competing_reactions": {"fastest_steps_of_each_reactant_and_ligand": {"MoH2(EtCp)2*": [{"step": "MoH2(EtCp)2* → MoH(EtCp)2* + H*, with no saddle by assumption", "values": "as above"}, {"step": "MoH2(EtCp)2* → MoH(EtCp)2* + H*", "rev-vdW-DF2": [-0.23, 0.16, 12.0, 12.3, 12.4], "r²SCAN+rVV10": [-0.28, 0.18, 11.8, 12.1, 12.3], "optB88-vdW": [-0.23, 0.16, 12.0, 12.2, 12.4], "RPBE": [0.01, 0.21, 11.4, 11.8, 12.0], "bonds_at_the_saddle": "Mo–H 2.29 Å", "log10_prefactor": 13.6}, {"step": "MoH2(EtCp)2* → MoH2(cyclo[C(CHCH3)CHCHCHCH])(EtCp)* + H*", "rev-vdW-DF2": [-0.75, 0.3, 10.7, 11.0, 11.3], "r²SCAN+rVV10": [-0.9, 0.3, 10.7, 11.1, 11.3], "optB88-vdW": [-0.67, 0.35, 10.2, 10.6, 11.0], "RPBE": [-0.26, 0.48, 8.8, 9.5, 10.0], "bonds_at_the_saddle": "C–H 1.46 Å", "log10_prefactor": 13.7}, {"step": "MoH2(EtCp)2* → MoH2(EtCp)2(g)", "rev-vdW-DF2": [4.77, 4.77, -33.8, -24.7, -18.4], "r²SCAN+rVV10": [5.22, 5.22, -38.6, -28.7, -21.8], "optB88-vdW": [4.59, 4.59, -31.9, -23.1, -17.0], "RPBE": [2.17, 2.17, -6.1, -1.9, 1.1], "log10_prefactor": 17.2}], "(CH3)3CNH2*": [{"step": "(CH3)3CNH2* → (CH3)3CNH* + H*", "values": "as above"}, {"step": "(CH3)3CNH2* → CH3C(CH2)(CH3)NH2* + H*", "rev-vdW-DF2": [-0.56, 0.64, 6.9, 7.8, 8.5], "r²SCAN+rVV10": [-0.65, 0.66, 6.7, 7.7, 8.3], "optB88-vdW": [-0.47, 0.72, 6.0, 7.1, 7.9], "RPBE": [-0.25, 0.87, 4.5, 5.8, 6.8], "bonds_at_the_saddle": "C–H 1.54 Å", "log10_prefactor": 13.4}, {"step": "(CH3)3CNH2* → (CH3)3CNH2(g)", "rev-vdW-DF2": [1.34, 1.34, 3.3, 5.6, 7.2], "r²SCAN+rVV10": [1.49, 1.49, 1.7, 4.3, 6.1], "optB88-vdW": [1.4, 1.4, 2.7, 5.1, 6.8], "RPBE": [0.36, 0.36, 13.0, 13.1, 13.1], "log10_prefactor": 17.4}], "(EtCp)*": [{"step": "(EtCp)* → cyclo[C(CHCH3)CHCHCHCH]* + H*", "rev-vdW-DF2": [-0.65, 0.12, 12.7, 12.7, 12.7], "r²SCAN+rVV10": [-0.78, 0.1, 12.9, 12.9, 12.9], "optB88-vdW": [-0.57, 0.17, 12.2, 12.3, 12.4], "RPBE": [-0.25, 0.35, 10.3, 10.8, 11.1], "bonds_at_the_saddle": "C–H 1.47 Å", "log10_prefactor": 13.8}, {"step": "(EtCp)* → cyclo[C(CH2CH2)CHCHCHCH]* + H*", "rev-vdW-DF2": [-0.56, 0.66, 6.9, 7.8, 8.5], "r²SCAN+rVV10": [-0.67, 0.68, 6.7, 7.6, 8.3], "optB88-vdW": [-0.47, 0.73, 6.2, 7.2, 8.0], "RPBE": [-0.12, 0.99, 3.4, 4.9, 6.0], "bonds_at_the_saddle": "C–H 1.56 Å", "log10_prefactor": 13.6}]}, "the_precursor_alone": {"about": "One dose and purge of the precursor on the clean face at 400 °C, in rev-vdW-DF2's simulation.", "gases_given_off_less_taken_up_per_nm2": {"H2(g)": 13, "MoH2(EtCp)2(g)": -1.6}, "left_on_each_nm2": {"CCCHCHCCC*": 2.4, "C2*": 1.9, "C*": 0.47, "CCCHCHCC*": 0.097}, "one_of_its_routes": "MoH2(EtCp)2(g) → Mo(s) + 2 CCCHCHCCC* + 8 H2(g)", "steps": [{"step": "MoH2(EtCp)2(g) → MoH2(EtCp)2*", "values": "as above"}, {"step": "MoH2(EtCp)2* → MoH(EtCp)2* + H*, with no saddle by assumption", "values": "as above"}, {"step": "MoH(EtCp)2* → Mo(EtCp)2* + H*", "values": "as above"}, {"step": "Mo(EtCp)2* → Mo(cyclo[C(CHCH3)CHCHCHCH])(EtCp)* + H*", "values": "as above"}, {"step": "Mo(cyclo[C(CHCH3)CHCHCHCH])(EtCp)* → Mo(EtCp)* + cyclo[C(CHCH3)CHCHCHCH]*", "values": "as above"}, {"step": "Mo(EtCp)* → Mo(cyclo[C(CHCH3)CHCHCHCH])* + H*", "values": "as above"}, {"step": "Mo(cyclo[C(CHCH3)CHCHCHCH])* → Mo* + cyclo[C(CHCH3)CHCHCHCH]*", "values": "as above"}, {"step": "cyclo[C(CHCH3)CHCHCHCH]* → cyclo[C(CHCH2)CHCHCHCH]* + H*", "times": "2", "values": "as above"}, {"step": "cyclo[C(CHCH2)CHCHCHCH]* → cyclo[C(CHCH)CHCHCHCH]* + H*", "times": "2", "values": "as above"}, {"step": "cyclo[C(CHCH)CHCHCHCH]* → cyclo[C(CHC)CHCHCHCH]* + H*", "times": "2", "values": "as above"}, {"step": "cyclo[C(CHC)CHCHCHCH]* → cyclo[C(CC)CHCHCHCH]* + H*", "times": "2", "values": "as above"}, {"step": "cyclo[C(CC)CHCHCHCH]* → CHCHCHCHCCC*", "times": "2", "values": "as above"}, {"step": "CHCHCHCHCCC* → CCHCHCHCCC* + H*", "times": "2", "values": "as above"}, {"step": "CCHCHCHCCC* → CCCHCHCCC* + H*", "times": "2", "values": "as above"}, {"step": "2 H* → H2*, with no saddle by assumption", "times": "8", "note": "Many starts of H2* fell apart as they relaxed on the learned potential PET-MAD, so the simulation lets it split and rejoin with no saddle, beside any path that has one. DFT didn't test that.", "reaction_energy_eV": {"rev-vdW-DF2": 1.01, "r²SCAN+rVV10": 1.13, "optB88-vdW": 0.99, "RPBE": 0.95}}, {"step": "H2* → H2(g)", "times": "8", "rev-vdW-DF2": [0.4, 0.4, 10.5, 11.1, 11.6], "r²SCAN+rVV10": [0.49, 0.49, 9.5, 10.3, 10.9], "optB88-vdW": [0.35, 0.35, 11.0, 11.6, 11.9], "RPBE": [0.21, 0.21, 12.6, 12.8, 13.0], "log10_prefactor": 14.7}, {"step": "Mo* → Mo(s)", "values": "as above"}]}, "by_thermodynamics": {"about": "Each reactant's most favourable overall reaction by itself or with the film, whatever its rate, among the calculated solids and this network's gases, by rev-vdW-DF2's free energy at 300 °C.", "MoH2(EtCp)2": {"reaction": "27 Mo(s) + MoH2(EtCp)2(g) → 14 Mo2C(s) + 10 H2(g)", "electronic energy, and free energy at 200, 300 and 400 °C with each gas at 1 bar, in eV": {"rev-vdW-DF2": [-7.38, -14.75, -15.79, -16.87], "r²SCAN+rVV10": [-5.66, -13.03, -14.07, -15.15], "optB88-vdW": [-6.74, -14.11, -15.15, -16.23], "RPBE": [-3.72, -11.09, -12.13, -13.21]}, "agreement": "The functionals agree on the sign at 300 °C, where they differ by up to 3.66 eV, or 26% of its mean size."}, "(CH3)3CNH2": {"reaction": "10 Mo(s) + (CH3)3CNH2(g) → 4 Mo2C(s) + Mo2N(s) + 11/2 H2(g)", "electronic energy, and free energy at 200, 300 and 400 °C with each gas at 1 bar, in eV": {"rev-vdW-DF2": [-1.01, -4.74, -5.25, -5.78], "r²SCAN+rVV10": [-0.18, -3.91, -4.42, -4.95], "optB88-vdW": [-0.9, -4.63, -5.13, -5.66], "RPBE": [0.59, -3.14, -3.65, -4.18]}, "agreement": "The functionals agree on the sign at 300 °C, where they differ by up to 1.60 eV, or 35% of its mean size."}}, "decomposition_in_the_gas": {"method": "Single points in Gaussian bases in our DFT code, on PBE0-D3(BJ) structures, for the single steps that a search with the learned potential OrbMol-v2 found likeliest. Saddles have transition-state theory's rates, and bonds that break without one a ceiling, from rejoining at every collision. The rates are for 10 Pa of the vapour in 100 Pa of N2, and are forward ones alone, so less is lost where the products rejoin. Surfaces, chains and routes of several steps aren't counted, and can be far faster. Against 5 measured rates of silanes' and aluminium alkyls' eliminations at high pressure, the rates were off by a mean factor of 18.1 in ωB97M-V, 19.8 in PBE0-D3(BJ) and 86.0 in r²SCAN-D4. As free-energy barriers, in ωB97M-V, 8 differences between them of over 0.2 eV (0.68 on average) were 29% off, and 100% had the right sign. So ωB97M-V missed our pass mark (tenfold, with differences under 50% off and 85% right in sign). No transition metal's rate was checked, nor the slowing at low pressure. These rates aren't in the simulation.", "MoH2(EtCp)2": {"fastest_at_400_°C": "MoH2(EtCp)2 → Mo(EtCp)2 + H2", "doubts": ["Some of these results are doubtful; see the notes after them."], "log10 of a ceiling on the calculated channels' forward rate per second at 200, 300 and 400 °C": {"ωB97M-V": [5.8, 6.7, 6.8], "PBE0-D3(BJ)": [5.5, 6.7, 6.8], "r²SCAN-D4": [5.2, 6.6, 6.8], "ωB97M(2)": [2.7, 5.3, 6.6]}, "notes_on_the_results": {"doubts": ["The fastest channel, MoH2(EtCp)2 → Mo(EtCp)2 + H2, needs a change of spin, so its real rate may be lower by many powers of ten."]}}, "(CH3)3CNH2": {"fastest_at_400_°C": "(CH3)3CNH2 → CH3C(CH3)NH2 + CH3", "log10 of a ceiling on the calculated channels' forward rate per second at 200, 300 and 400 °C": {"ωB97M-V": [-17.9, -11.6, -7.0], "PBE0-D3(BJ)": [-16.1, -9.9, -5.6], "r²SCAN-D4": [-13.8, -7.9, -3.9], "ωB97M(2)": [-18.6, -12.3, -7.6], "CCSD(T)": [-18.3, -11.8, -7.1]}}}}, "simulated_growth": {"about": "Simulated every 25 °C. Growth is the metal's atoms a nm² in the last cycle, and counts from 0.15. It's unlimited, as in chemical vapour deposition, if it's over 30 or if a dose of the precursor by itself still deposits over a quarter as much after 200 to 1,900 s of it, on the shared steps, which lack any traps or routes that this cycle's add. That deposit may then still be changing, by tenfold or more. What one reactant deposits otherwise is named at about that share, and etching is a net loss of the metal. Such rates assume an endless supply of gas. Self-limited growth needn't be saturated, since the cycle may clear the residues that stop a reactant by itself. A window is where growth is self-limited, the metal's share of the deposit is within 9 at.% of the film's, the precursor doesn't go on depositing with its residues, and no foreign solid is named. One is named only if it's favoured at the end of every dose (in unlimited growth, of the precursor's), among the elements and the incomplete set of compounds, nearly all binary, that were calculated. The face also has to hold over one atom a nm² of each of its foreign elements, even if only in whole ligands, so a solid may be favoured within a window too. Of several, the one that gains most for each of its atoms is named, though another may be more stable. All four functionals put every checked deposition from a halide, a carbonyl or RuO4 too far uphill, by about half of its enthalpy's mean size, so a lack of growth, or etching, may be false even where they agree.", "doubt": "As the precursor lands, a ligand already lets go of much of its hold on the metal, so its binding includes that, and its first barriers aren't those of the whole molecule. Whether a search finds such a form is partly chance, and can make similar precursors' binding differ by over 2 eV. The precursor's carbon has no sink in the model's main runs, so any that stays shuts the face, and limits the growth by assumption. A lack of deposition by the precursor alone, or a window's upper end, is therefore no sign that it's stable. In the other limit, if its carbon can also become graphite with no barrier, which may be too easy, the precursor alone first goes on depositing at 200 °C in rev-vdW-DF2. Only bare C atoms and chains become graphite, so any other fragments can jam the face, and delay that by over 100 K.", "rev-vdW-DF2": {"outcomes": {"50 to 200 °C": "no growth of Mo, with solid MoC favoured", "225 to 650 °C": "no growth of Mo, with solid C favoured"}, "°C": [100, 150, 200, 250, 300, 350, 400], "Mo in a cycle": [0, 0, 0, 0, 0, 0, 0], "Mo from the precursor alone, with no sink for its carbon": [0, 0, 0, 0, 0, 0, 0], "Mo from the precursor alone, if its residues can form solids, and its carbon graphite, with no barrier": [0, 0, 0.97, 1.9, 5.7, 57, 470], "C left in broken ligands by its first dose": [24, 24, 25, 25, 25, 24, 22], "at_400_°C_where_the_cycles_give_no_growth": {"left_on_each_nm2": {"CCCHCHCCC*": 2.4, "C2*": 2.0, "C*": 0.47}}}, "r²SCAN+rVV10": {"outcomes": {"50 °C": "no growth of Mo, with solid MoC favoured", "75 to 175 °C": "no growth of Mo, with solid C favoured", "200 °C": "no growth of Mo, with solid MoC favoured", "225 to 650 °C": "no growth of Mo, with solid C favoured"}, "°C": [100, 150, 200, 250, 300, 350, 400], "Mo in a cycle": [0, 0, 0, 0, 0, 0, 0], "Mo from the precursor alone, with no sink for its carbon": [0, 0, 0, 0, 0, 0, 0], "Mo from the precursor alone, if its residues can form solids, and its carbon graphite, with no barrier": [0, 0, 0, 1.8, 2.0, 6.0, 48], "C left in broken ligands by its first dose": [23, 24, 24, 25, 25, 24, 22], "at_400_°C_where_the_cycles_give_no_growth": {"left_on_each_nm2": {"CCCHCHCCC*": 2.7, "C2*": 1.7, "C*": 0.2}}}, "optB88-vdW": {"outcomes": {"50 to 75 °C": "no growth of Mo, with solid MoC favoured", "100 °C": "no growth of Mo, with solid C favoured", "125 to 225 °C": "no growth of Mo, with solid MoC favoured", "250 to 650 °C": "no growth of Mo, with solid C favoured"}, "°C": [100, 150, 200, 250, 300, 350, 400], "Mo in a cycle": [0, 0, 0, 0, 0, 0, 0], "Mo from the precursor alone, with no sink for its carbon": [0, 0, 0, 0, 0, 0, 0], "Mo from the precursor alone, if its residues can form solids, and its carbon graphite, with no barrier": [0, 0, 0.41, 1.8, 3.1, 25, 210], "C left in broken ligands by its first dose": [24, 24, 25, 25, 25, 24, 22], "at_400_°C_where_the_cycles_give_no_growth": {"left_on_each_nm2": {"CCCHCHCCC*": 2.5, "C2*": 1.9, "C*": 0.55}}}, "RPBE": {"outcomes": {"50 to 100 °C": "no growth of Mo, with solid Mo2C favoured", "125 °C": "unlimited growth, with solid Mo2C favoured", "150 to 225 °C": "no growth of Mo, with solid Mo2C favoured", "250 to 425 °C": "no growth of Mo, with solid C favoured; the precursor by itself deposits more if its residues can form Mo2C", "450 to 650 °C": "no growth of Mo, with solid Mo2C favoured; the precursor by itself deposits more if its residues can form Mo2C"}, "°C": [100, 150, 200, 250, 300, 350, 400], "Mo in a cycle": [0, 0.021, 0.01, 0, 0, 0, 0], "Mo from the precursor alone, with no sink for its carbon": [0.14, 0.048, 0.032, 0, 0, 0, 0], "the same if its residues can form solids": [0.14, 0.021, 0, 7.5, 8.7, 92, 820], "Mo from the precursor alone, if its residues can form solids, and its carbon graphite, with no barrier": [0.024, 46, 110, 440, 5300, 45000, 87000], "still_changing_in_the_last_cycle": "125 to 150 and 525 to 650 °C", "earlier_cycles_that_did_grow_where_the_last_doesn't,_if_ten_or_more": {"150 °C": 39}, "C left in broken ligands by its first dose": [15, 13, 13, 13, 14, 14, 12], "at_100_°C_where_the_cycles_give_no_growth": {"left_on_each_nm2": {"C2*": 1.8, "CCHCHCC*": 1.7, "CCCHCHCC*": 0.19, "Mo(cyclo[C(CHCH3)CHCHCHCH])(EtCp)*": 0.16}, "most_limiting_step": "Mo(cyclo[C(CHCH3)CHCHCHCH])(EtCp)* → Mo(EtCp)* + cyclo[C(CHCH3)CHCHCHCH]*, in the dose and purge of (CH3)3CNH2. Its barrier on the bare face is 0.49 eV. Made ten times faster both ways, it raises the growth a few cycles later from 0.00061 to 0.0058, the most of 24 tried that pile up no residue. Over the last 20 of 200 more cycles the mean growth is 0.2 with that haste, and 0.018 without."}}, "rev-vdW-DF2, if every adsorbate crowds every other": {"50 to 200 °C": "no growth of Mo, with solid MoC favoured", "225 to 650 °C": "no growth of Mo, with solid C favoured"}}, "one_simulated_cycle": {"about": "Cycle 100 of rev-vdW-DF2's simulation at 400 °C, on each nm². Only the largest amounts are given.", "doses": [{"dose": "MoH2(EtCp)2", "gases_given_off_less_taken_up": {}, "left_after_its_purge": {"CCCHCHCCC*": 2.4, "C2*": 2.0, "C*": 0.47}}, {"dose": "(CH3)3CNH2", "gases_given_off_less_taken_up": {}, "left_after_its_purge": {"CCCHCHCCC*": 2.4, "C2*": 2.0, "C*": 0.47}}]}, "simulated_window_up_to_400_°C": {"rev-vdW-DF2": "none", "r²SCAN+rVV10": "none", "optB88-vdW": "none", "RPBE": "none", "agreement": "No functional has one.", "rev-vdW-DF2, if every adsorbate crowds every other": "none"}}